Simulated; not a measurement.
{"formula": "FeNi3Zn", "space_group": "C2/m", "property": "magnetocrystalline anisotropy and orbital moments", "method": {"name": "r²SCAN with spin–orbit coupling, in the projected form, by second variation, summed by tetrahedra", "program": "dft", "known_error": "On 20 ferromagnetic metals in our tests, given their measured structures and orders, it had the measured easy direction for 16 and the anisotropy constant within a factor of two for 10, but another order can reverse its sign. r²SCAN has no unique form for spins that can tilt. On 60 random magnets with small cells, in the DFT code but with smearing, older PAW data and coarser k-meshes, the spin–orbit part in its multicollinear form, which we trust less, differed from the projected form's by a median of 21%, and had the other sign for 6. In the projected form, second variation came within 10% of self-consistent runs for 56 of the 58 of those that had both."}, "notes": ["The anisotropy field is 2K/M, the magnetic hardness is √(K/μ₀M²), and the bound on the energy product is for a coercivity as large as that field.", "The anisotropy is for 0 K, and includes the dipolar energy. We haven't tested the orbital moments against measurements.", "An element's sites are numbered as they come in the structure.", "The remaining notes are on the crystal's structure and ground state.", "r²SCAN puts the magnetic metals Cr, Fe and Co too low in energy beside many of their compounds, so one that has been made can seem unstable, most of all where that element is among its competing phases.", "r²SCAN can give a metal moments that are too large, or that the real one lacks, and can choose the wrong order."], "values": {"anisotropy_constant_MJ_per_m3": 0.17, "anisotropy_energy_meV_per_magnetic_atom": 0.015, "easy_axis": "c", "hard_axis": "[1 0 0.37]", "direction_is_clear_of_the_k_point_error": true, "anisotropy_field_T": 0.45, "magnetic_hardness_parameter": 0.48, "bound_on_the_energy_product_kJ_per_m3": 183, "spin_magnetisation_T": 0.96, "orbital_moments_μB": {"spins along c": {"Fe": 0.059, "Ni1": 0.035, "Ni2": 0.038, "Ni3": 0.049}, "spins along b": {"Fe": 0.054, "Ni1": 0.037, "Ni2": 0.032, "Ni3": 0.049}}}, "structure": {"cell": {"a": 12.582, "b": 3.612, "c": 4.994, "beta": 98.17}, "sites": [["Fe", "4i", 0.099, 0, 0.038], ["Ni", "4i", 0.0975, 0, 0.5442], ["Ni", "4i", 0.3016, 0, 0.1493], ["Ni", "4i", 0.4996, 0, 0.254], ["Zn", "4i", 0.2999, 0, 0.6514]], "relaxed_in": "r²SCAN", "starting_structure": "a calculated one from the Alexandria database"}, "ground_state": {"method": "r²SCAN", "program": "dft", "energy_above_hull_meV_per_atom": 65, "magnetic_order": "ferromagnetic"}, "notes_on_the_results": {"notes": ["Spin–orbit coupling is added to the collinear state by second variation. In r²SCAN the spin moments within atomic spheres are Fe 3.07, Ni1 0.57, Ni2 0.58, Ni3 0.73, Zn −0.03 μB. The magnetic atoms are taken to be those of Fe, Ni1, Ni2 and Ni3.", "The easiest direction is c. Spins along b cost 0.0152 meV per magnetic atom more, and along [1 0 0.37], the hardest, 0.0583. The barrier between the first two is K = 0.173 MJ/m³, to within about 0.018 from the k-points and how they are summed.", "In meV per magnetic atom, the energy along b less that along c is made of +0.0167 from spin–orbit coupling in second variation with smearing, +0.0031 from removing the smearing and −0.0047 from the dipolar fields between the atoms (without a sample's shape). Half the change in each element's spin–orbit energy is Fe −0.0018, Ni +0.0166, Zn +0.0012. That splits what two elements cause together equally between them, and would add up to the first part if second order were exact.", "Orbital moments are means over a site's atoms, projected on orthogonalised (Löwdin) atomic orbitals, in second variation, and positive where parallel to the atom's spin.", "The dipolar part is summed over the spin density of the run without spin–orbit coupling. It leaves out each atom's field on itself, taking an atom to be all the points that lie nearest to it.", "In its projected form, r²SCAN sees the spin density only along the direction that is being tested, so a tilt of the spins away from that direction has no exchange field.", "The finest k-mesh has 3,072 points. The directions' energies are summed on it by tetrahedra, which have no smearing but converge more slowly with the k-mesh. The density, the spin and orbital moments and the elements' shares have a Gaussian smearing of 0.1 eV. The PAW data and the cutoff, of 561 eV, are the defaults of the DFT code."]}, "run_times": {"this_property": ["r²SCAN single point (10 atoms, 384 k-points, spin-polarised): 37 s on 8 vCPUs (Intel Xeon).", "NumPy and SciPy, dipolar sum over the spin density: 5 s on 8 vCPUs (Intel Xeon).", "r²SCAN single point with force-theorem magnetic anisotropy, continued from the converged state (10 atoms, 384 k-points, 3,072-point k-mesh for the non-self-consistent bands, spin-polarised): 6.0 min on 8 vCPUs (Intel Xeon).", "Together these used 53 vCPU-minutes."]}}